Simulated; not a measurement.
{"material": "amorphous In₅₈Sn₂₆W₁₆ oxide", "nominal_atomic_percent": {"In": 20.21, "O": 65.16, "Sn": 9.06, "W": 5.57}, "how_its_cells_were_made": "The learned potential PET-MAD-S 1.6 cooled 6 melts of about 99 atoms (starting temperature 3300 to 4100 K) at 73 to 90 K/ps, with its pressure corrected to DFT's, to 45% of their starting temperature, and then to 300 K in a few ps. VASP, in r²SCAN+rVV10 without spin, then relaxed each glass's atoms and volume at 0 K. Springs kept the hot anions from pairing. So fast a quench leaves more disorder than a real glass has, and the composition may really crystallise or unmix.", "cell": "Number 3 of 6. One cell's values scatter about the glass's.", "atoms_in_the_cell": {"In": 20, "O": 66, "Sn": 9, "W": 6}, "structure": {"method": "A learned potential's quench, last relaxed in r²SCAN+rVV10 by our DFT code.", "cubic_cell_side_angstrom": 10.99, "positions_angstrom": {"In": [[4.66, 10.61, 4.8], [6.25, 9.69, 10.6], [4.35, 2.03, 9.65], [8.6, 3.24, 4.33], [9.66, 7.44, 4.8], [1.26, 4.12, 10.34], [2.46, 3.41, 7.14], [1.64, 10.98, 0.43], [3.44, 5.49, 1.86], [10.15, 10.86, 5.53], [6.68, 4.24, 7.43], [9.6, 4.99, 1.78], [4.19, 5.5, 9.73], [10.44, 7.52, 10.16], [8.95, 8.5, 1.73], [1.51, 7.6, 7.2], [7.22, 6.47, 10.28], [4.91, 8.26, 7.91], [3.6, 5.96, 5.28], [8.41, 8.36, 7.5]], "O": [[7.65, 6.97, 5.95], [1.76, 2.91, 5.18], [7.9, 7.63, 3.46], [0.45, 1.04, 6.79], [6.15, 10.9, 1.48], [0.54, 3.52, 8.22], [9.03, 9.21, 5.66], [3.28, 6.97, 8.36], [3.44, 0.94, 0.2], [2.96, 1.46, 7.97], [0.86, 9.6, 6.67], [10.73, 0.77, 0.47], [5.11, 7.13, 6.13], [8.88, 6.74, 8.9], [1.78, 5.48, 6.36], [9.97, 6.84, 1.06], [6.78, 8.53, 8.76], [6.0, 5.65, 8.74], [3.14, 9.65, 8.02], [10.46, 7.02, 6.8], [4.57, 8.46, 10.2], [5.4, 8.77, 4.09], [7.92, 4.75, 0.27], [7.74, 0.34, 7.47], [0.09, 0.59, 3.81], [6.76, 10.94, 4.23], [2.83, 0.16, 5.75], [10.79, 3.57, 0.77], [10.2, 4.23, 6.02], [2.79, 10.19, 3.37], [2.7, 3.75, 0.88], [5.28, 5.57, 0.63], [7.87, 4.61, 2.9], [8.68, 3.91, 8.05], [9.62, 9.71, 8.61], [1.78, 1.56, 2.21], [5.51, 6.03, 3.82], [8.01, 10.98, 10.53], [6.54, 2.27, 3.13], [10.13, 9.36, 0.12], [8.75, 1.86, 2.41], [8.73, 10.33, 2.57], [3.24, 7.47, 2.45], [3.18, 3.8, 9.15], [3.97, 1.54, 3.65], [6.91, 3.85, 5.44], [9.07, 1.71, 5.7], [0.3, 8.54, 3.28], [5.43, 10.02, 6.73], [5.44, 0.16, 9.2], [5.45, 1.43, 5.89], [7.3, 8.14, 0.51], [4.69, 3.9, 2.77], [9.72, 1.45, 9.02], [10.48, 5.94, 3.76], [10.57, 3.44, 3.43], [2.57, 6.18, 10.97], [4.27, 4.07, 6.03], [5.89, 2.46, 8.22], [1.1, 8.29, 9.19], [2.41, 7.91, 5.01], [1.08, 10.97, 9.3], [1.96, 9.06, 0.95], [5.41, 2.66, 0.48], [0.26, 5.71, 9.46], [2.39, 5.26, 3.69]], "Sn": [[6.46, 4.09, 1.51], [10.72, 1.96, 2.08], [3.75, 2.28, 1.7], [5.26, 3.0, 4.6], [10.03, 2.45, 7.31], [1.96, 1.13, 4.25], [10.13, 5.32, 7.86], [2.67, 8.07, 10.34], [0.73, 4.63, 4.66]], "W": [[2.09, 8.52, 3.32], [1.89, 10.88, 7.65], [9.67, 10.88, 9.96], [6.07, 0.63, 7.5], [7.34, 0.51, 2.67], [6.39, 7.36, 4.56]]}}, "density": {"method": "The volume that VASP's r²SCAN+rVV10 gave after the learned potential's quench.", "known_error": "It was 4% from the measured density (root mean square) in 45 oxide glasses and dense films.", "g_per_cm3": 6.91}, "thermal_conductivity": {"method": "Calculated by the harmonic theory of Allen and Feldman, in r²SCAN+rVV10 without spin, by our plane-wave PAW DFT code. That relaxed the cell's atoms again at its volume, to 0.003 eV/Å, and found its force constants by perturbation theory, at 500 eV and Γ. They were interpolated to 4×4×4 wavevectors, with the long-ranged forces of the Born charges. A mode's diffusivity sums its couplings to the others by the heat flux, and we gave that sum's delta function a Gaussian's standard deviation of 1 meV, which is four spacings of the lower half of the modes. The modes have Bose–Einstein statistics, and the structure is frozen at every temperature. Anharmonicity, the long free paths of sound waves, any electrons' heat and a film's interfaces are left out.", "known_error": "It usually reads low, and it failed its check on films. For about 55 bulk oxide glasses at room temperature, it gave a median 0.8 of the measured value, and 0.65 to 1.1 for eight in ten. About a quarter of those were measured as diffusivities, which we multiplied by our own heat capacities. For 19 oxide and nitride films the median was 0.8 too, but that range was 0.5 to 1.6, and it predicted the changes between one laboratory's films no better than assuming none. In–Zn and In–Ga–Zn oxides read 0.45 to 0.75, and no oxide of Hf or Zr could be checked. Other temperatures are nearly unchecked, and the cold values can be much lower still, as Si₃N₄'s was at 100 K.", "at_300_k_w_per_m_k": 0.717, "along_x_y_and_z_at_300_k_w_per_m_k": [0.704, 0.734, 0.713], "by_temperature_w_per_m_k": {"100 K": 0.409, "150 K": 0.532, "200 K": 0.616, "250 K": 0.675, "300 K": 0.717, "400 K": 0.769, "500 K": 0.797, "600 K": 0.815}}, "dielectric_response": {"method": "Perturbation theory in r²SCAN+rVV10 by our DFT code, on a shifted 2×2×2 mesh, with the ions' part from the harmonic modes at Γ. One soft mode can dominate that part in a cell.", "known_error": "These weren't themselves checked against measurements. In 356 oxide cells both constants were a median 2% above those of a method in VASP, whose static constant erred by about 25% against measured oxides. That one was 1.6 to 1.8 times too high for five of nine films with much La or Zr, and only 0.4 to 0.6 of the four highest measured constants, those of Nb₂O₅, SrTa₂O₆, LaLuO₃ and a bismuth borate.", "electronic_dielectric_constant": 4.3, "static_dielectric_constant": 19.5, "mean_born_charges_e": {"In": 3.46, "O": -2.12, "Sn": 4.15, "W": 5.58}}, "run_times": ["r²SCAN+rVV10 relaxation, perturbation theory with a field and Allen–Feldman sums in our DFT code (101 atoms): 569 s on 16 vCPUs (AMD EPYC)."]}